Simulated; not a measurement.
{"formula": "Cu6As4S9", "space_group": "P1", "property": "point defect", "of": {"defect": "interstitial H"}, "method": {"name": "DD-RSH-CAM supercell at one k-point, with the atoms held where r²SCAN left them after a search in PBEsol, and corrected for its size", "program": "VASP 6.6.1, with our DFT code for the band gap and the permittivities, and pydefect 0.10.1 for the correction", "known_error": "Hydrogen's levels were 0.13 eV from measured ones on average in eight semiconductors."}, "notes": ["Only its likeliest places were calculated, so a lower one may have been missed. Only the nearest neighbours are listed, so longer bonds may be left out.", "The remaining notes are on the crystal's structure and ground state.", "r²SCAN puts Cu's and Ag's filled d levels too high, so such a compound's gap is typically 0.6 to 1.1 eV too narrow, and can close."], "caution": "Some of these results are doubtful; see the notes after them.", "values": {"host_band_gap_eV": 1.28, "stable_charges": [1, -1], "transition_levels": [{"charges": "+1/-1", "above_valence_band_eV": 0.52, "below_conduction_band_eV": 0.76}]}, "structure": {"cell": {"a": 9.078, "b": 9.07, "c": 9.829, "alpha": 90.11, "beta": 107.75, "gamma": 109.44}, "sites": [["Cu", "1a", 0, 0, 0], ["Cu", "1a", 0.0441, 0.3502, 0.8063], ["Cu", "1a", 0.1327, 0.0503, 0.3971], ["Cu", "1a", 0.3369, 0.4508, 0.5994], ["Cu", "1a", 0.378, 0.7764, 0.4043], ["Cu", "1a", 0.4468, 0.143, 0.1904], ["Cu", "1a", 0.4979, 0.4978, 0.9969], ["Cu", "1a", 0.5759, 0.1692, 0.6014], ["Cu", "1a", 0.647, 0.5259, 0.3848], ["Cu", "1a", 0.6911, 0.9051, 0.1918], ["Cu", "1a", 0.8043, 0.5962, 0.8066], ["Cu", "1a", 0.8518, 0.9369, 0.6099], ["As", "1a", 0.091, 0.6983, 0.6134], ["As", "1a", 0.1764, 0.3894, 0.2177], ["As", "1a", 0.2558, 0.7536, 0.999], ["As", "1a", 0.2811, 0.0657, 0.7817], ["As", "1a", 0.5095, 0.8319, 0.7843], ["As", "1a", 0.756, 0.2549, 1.0007], ["As", "1a", 0.8713, 0.2854, 0.3738], ["As", "1a", 0.9286, 0.6106, 0.2052], ["S", "1a", 0.054, 0.1022, 0.8004], ["S", "1a", 0.0816, 0.4387, 0.5982], ["S", "1a", 0.1313, 0.7963, 0.3941], ["S", "1a", 0.2015, 0.1509, 0.2019], ["S", "1a", 0.2493, 0.4914, 1.0094], ["S", "1a", 0.3359, 0.1976, 0.6002], ["S", "1a", 0.4014, 0.5328, 0.3963], ["S", "1a", 0.4363, 0.8856, 0.2058], ["S", "1a", 0.4889, 0.2433, 0.9887], ["S", "1a", 0.549, 0.5988, 0.7955], ["S", "1a", 0.5932, 0.9258, 0.5995], ["S", "1a", 0.6343, 0.2735, 0.4048], ["S", "1a", 0.6999, 0.6543, 0.1972], ["S", "1a", 0.7409, 0.9893, 0.9866], ["S", "1a", 0.7831, 0.3352, 0.7942], ["S", "1a", 0.8367, 0.6815, 0.5946], ["S", "1a", 0.8799, 0.0429, 0.4027], ["S", "1a", 0.9964, 0.7473, 0.0107]], "relaxed_in": "r²SCAN", "starting_structure": "a measured one from the Crystallography Open Database"}, "ground_state": {"method": "r²SCAN", "program": "our DFT code", "energy_above_hull_meV_per_atom": 32, "magnetic_order": "none"}, "notes_on_the_results": {"notes": ["Those differ slightly, which adds to the error of any difference between the runs, and can by itself fail a check.", "Charges from +1 to −1 were calculated, in a supercell of 76 atoms whose images lie 10.5 Å apart. There, at one mean-value k-point, away from Γ, VASP relaxed twelve defect structures with PBEsol, and then, with r²SCAN, the best at each charge that the defect held. A relaxation stops, often at its first step in the second functional, once it is predicted to gain under 4 meV more in the first or 8 meV in the second, and that gain is counted. One that runs out of steps may have up to 50 meV left. The size correction (after Kumagai and Oba) uses a static permittivity of 13.0 to 15.3 by axis, from our DFT code's perturbation theory with r²SCAN. That functional gives this crystal a direct gap of only 0.52 eV, so the permittivity is a rough one, from a coarse k-mesh that avoids the points of high symmetry.", "VASP then ran DD-RSH-CAM on two of the defect's structures and on the perfect cell, with the atoms held. Those are the states that were stable in r²SCAN or might become so, and the hybrid hasn't tested any other charge. The valence-band top is the perfect cell's highest level, moved by r²SCAN's step from its k-point to the true top, and the gap of 1.3 eV is DD-RSH-CAM's by our DFT code. DD-RSH-CAM's share of exact exchange falls from 100% at short range to 8% at long range, which is the inverse of the crystal's electronic permittivity, and is half way between at 0.4 Å. In our tests DD-RSH-CAM gives Cu₂O its measured gap, but makes those of CuCl, CuBr and CuI 0.5 to 0.8 eV too wide.", "As the Fermi level rises through the gap, the defect's charge goes from +1 to −1. (+1/−1) lies 0.52 eV above the valence-band top and 0.76 eV below the conduction-band bottom. It takes more than one electron at once (negative U), and there the charge 0 lies 0.48 eV higher by a hydrogen-like estimate.", "Counting from the valence-band top, the study from r²SCAN's energies, in HSE06's gap of 1.1 eV, has (+1/−1) at 0.37 eV. That puts (+1/−1) 0.74 eV below HSE06's conduction-band bottom.", "At a charge of +1, it has 1 S at 1.39 Å. At a charge of −1, it has 1 As at 1.53 Å."]}, "run_times": {"this_property": ["Our DFT code, r²SCAN DFPT permittivity and Born charges with their ground state (38 atoms, 60 k-points, further k-points of its own for the field's response): 16 min on 16 vCPUs (AMD EPYC).", "Our DFT code, RPA@r²SCAN dielectric matrix at one q-point with its ground state (38 atoms, 1 k-point, 3,012 empty bands, 100 eV screening cutoff): 3.5 min on 16 vCPUs (Intel Xeon).", "Our DFT code, DD-RSH-CAM single point (38 atoms, 12 k-points): 11 min on 32 vCPUs (Intel Xeon).", "Our DFT code, DD-RSH-CAM's screened stand-in single point with band energies (38 atoms, 12 k-points, bands at 3 k-points): 14 min on 32 vCPUs (Intel Xeon).", "Our DFT code, r²SCAN single point (38 atoms, 18 k-points): 11 s on 16 vCPUs (AMD EPYC).", "Our DFT code, HSE06 single point with band energies (38 atoms, 12 k-points, bands at 3 k-points): 6.2 min on 32 vCPUs (AMD EPYC).", "Our DFT code, r²SCAN single point with band energies (38 atoms, 36 k-points, bands at 4 k-points): 49 s on 16 vCPUs (AMD EPYC).", "Our DFT code, r²SCAN DFPT permittivity and Born charges with their ground state (38 atoms, 12 k-points): 25 min on 16 vCPUs (AMD EPYC).", "Our DFT code, r²SCAN DFPT Γ-point phonons with their ground state (38 atoms, 12 k-points): 8.3 min on 16 vCPUs (AMD EPYC).", "pydefect, finite-size charge corrections, 14 runs: 2 to 3 s each on 4 vCPUs, summing to 35 s.", "Its runs, timed or not, include those on the perfect crystal, and the semilocal search for the defect's structures."]}}